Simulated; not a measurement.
{"formula": "K2SnF6", "space_group": "P-3m1", "property": "Mössbauer parameters", "of": {"nucleus": "119Sn"}, "method": {"name": "r²SCAN", "program": "dft", "known_error": "In our tests its isomer shifts missed 27 measured ones by 0.12 mm/s on average, and its splittings were typically a quarter off, and too large for tin(II)."}, "notes": ["The parameters are for atoms at rest. Velocities are for the γ ray of 23.87 keV. The splitting has the sign of eQVzz, for the excited level's tabulated quadrupole moment Q of −132 mb (Stone, IAEA, INDC(NDS)-0833, 2021).", "The isomer shift is against CaSnO₃ or SnO₂, from the density at the nucleus by a straight line that is fitted to the measured shifts of 27 sites. How well it ranks similar crystals hasn't been tested.", "Spin–orbit coupling is left out, which can move the gradients at and beside Sn. In our tests it moved some heavy elements' by next to nothing, and Bi's in Bi₂Se₃ by over half.", "The remaining notes are on the crystal's structure and ground state.", "The gap of a halide in r²SCAN is typically 25 to 35% too narrow, by our tests."], "caution": "The crystal's structure or ground state is in some doubt; see the notes after the results.", "structure": {"cell": {"a": 5.858, "c": 4.615}, "sites": [["K", "2d", "1/3", "2/3", 0.3012], ["Sn", "1a", 0, 0, 0], ["F", "6i", 0.1631, 0.8369, 0.7669]], "relaxed_in": "r²SCAN", "starting_structure": "a calculated one from the Materials Project"}, "values": {"sites": {"Sn": {"isomer_shift_mm_per_s": -0.24, "quadrupole_splitting_mm_per_s": -0.31, "Vzz_1e21_V_per_m2": 3.72, "asymmetry": 0, "Vzz_axis": "along c"}}}, "ground_state": {"method": "r²SCAN", "program": "dft", "energy_above_hull_meV_per_atom": 0, "magnetic_order": "none"}, "notes_on_the_results": {"notes": ["By Löwdin's projections, Sn's valence shell holds 0.72 s and 1.27 p electrons, of which the p orbital along the axis of Vzz holds 0.41 electrons, and the two across it 0.43 each on average. These counts move charge from anions to cations, so they compare only between sites with like neighbours, and to about 0.03 electron. In our tests an imbalance of under 0.2 electron followed the gradient poorly. In a few test crystals an s electron was worth about +3.6 mm/s of shift, and a p electron −0.4.", "The remaining notes are on the crystal's structure and ground state.", "Learned potentials relaxed some other structures of this formula and put them higher, and DFT didn't calculate them, so one may still be lower."]}, "run_times": {"this_property": ["r²SCAN single point with electric field gradients (9 atoms, 384 k-points): 10 s on 4 vCPUs (Intel Xeon).", "r²SCAN single point (9 atoms, 384 k-points): 7 s on 4 vCPUs (Intel Xeon).", "Together these used 68 vCPU-seconds."]}}